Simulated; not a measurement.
{"formula": "YAu2", "space_group": "I4/mmm", "property": "relaxed structure and ground state", "method": {"name": "SCAN", "program": "VASP 6.6.1", "in_general": "The crystal is relaxed with density functional theory in VASP, a plane-wave PAW code, using SCAN, a meta-GGA functional, with spin. DFT starts from a learned potential's guess (PET-MAD or PET-OMat) where that lies near the starting structure, and from the starting structure too where the guess goes far. A few collinear magnetic orders are tried wherever a moment survives, and the relaxation keeps the starting symmetry unless such an order lowers it. All this is at 0 K, for perfectly ordered crystals, without zero-point energy, spin–orbit coupling, a Hubbard U or long-range dispersion forces. VASP gives the energies, forces and stresses, and our own optimiser moves the atoms and the cell, with the stress corrected for the finite cutoff."}, "values": {"volume_Å3_per_atom": 20.48, "density_g_per_cm3": 13.05, "formation_energy_eV_per_atom": -1.061, "band_gap_eV": 0.0, "magnetic_order": "none"}, "structure": {"cell": {"a": 3.705, "c": 8.95}, "sites": [["Y", "2a", 0, 0, 0], ["Au", "4e", 0, 0, 0.3346]], "relaxed_in": "SCAN", "starting_structure": "a calculated one from the Materials Project", "before_relaxation": {"space_group": "I4/mmm", "cell": {"a": 3.723, "c": 9.031}, "sites": [["Y", "2a", 0, 0, 0], ["Au", "4e", 0, 0, 0.3349]]}}, "notes_on_the_results": {"notes": ["Relaxed YAu₂: space group I4/mmm, 3 atoms in the primitive cell, 20.48 Å³ per atom, 13.05 g/cm³", "Neighbours: Y has 10 Au (2 at 2.99 and 8 at 3.01 Å). Au has 5 Au (1 at 2.96 and 4 at 3.03 Å) and 5 Y (1 at 2.99 and 4 at 3.01 Å). The shortest Y–Y distance is 3.71 Å.", "Formation energy: −1.061 eV per atom, from hcp Y (space group P6_3/mmc, ferromagnetic in SCAN, unlike the real metal) and fcc Au (space group Fm-3m).", "Magnetism: no moments. No lower state came from starting with parallel spins.", "Band gap (SCAN): none, so it is a metal. The density of states at the Fermi level, averaged over about 0.1 eV, is 0.34 per eV per atom."]}, "run_times": {"this_calculation": ["VASP, SCAN single point, 3 runs (3 atoms, light settings): from 29 s (75 k-points, spin-polarised) to 72 s (400 k-points, spin-polarised) on 4 vCPUs (Intel Xeon), summing to 2.5 min.", "The learned potential PET-OMat, finite-difference Hessian to precondition DFT's relaxation, 2 runs (3 atoms): 10 to 13 s each on 4 vCPUs (Intel Xeon).", "VASP, SCAN relaxation (3 atoms, 288 k-points, 3 steps): 2.4 min on 4 vCPUs (Intel Xeon).", "VASP, SCAN relaxation (3 atoms, 1,728 k-points, 3 steps): 3.2 min on 16 vCPUs (Intel Xeon).", "VASP, SCAN single point with band energies (3 atoms, 864 k-points, bands at 153 k-points): 3.6 min on 4 vCPUs (Intel Xeon).", "Together these used 87 vCPU-minutes."]}}